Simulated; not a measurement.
{"formula": "Sc2Pd9Zn", "space_group": "P4/mmm", "property": "relaxed structure and formation energy", "method": {"name": "r²SCAN", "program": "dft", "known_error": "On alloys and other crystals with few anions or none in our tests, it missed measured formation enthalpies by 0.05 eV per atom and volumes by 1.5% on average. Its competing phases and elements may have used any of our builds. Put on one zero, their energies agreed within 0.13 meV per atom in nine of ten, but about one magnetic run in fifty ended in another state."}, "notes": ["A learned potential took the relaxation's first steps, and DFT finished it. No distortion of lower symmetry was looked for, except any that an order of spins or orbitals brings, so the crystal may be unstable against one.", "The hull is built from a list of measured and predicted phases of these elements, in the same method. Most of those were relaxed by a learned potential and then loosely by DFT, which in a few left the potential's cell as it was.", "In our tests the cohesive energies of 22 transition metals missed by 0.4 eV per atom on average, and a compound carries its elements' errors in proportion.", "The states at the Fermi level are averaged over about 0.1 eV.", "A label such as Pd1 counts that element's sites, in the structure's order.", "The formation energy is relative to hcp Sc (ferromagnetic in r²SCAN, unlike the real metal; the moments lower that metal by about 40 meV per Sc atom), fcc Pd (ferromagnetic in r²SCAN, unlike the real metal; the moments lower that metal by about 10 meV per Pd atom) and hcp Zn.", "Our list of phases has no other structure of this formula, so none was compared."], "structure": {"cell": {"a": 3.947, "c": 11.798}, "sites": [["Sc", "2g", 0, 0, 0.3277], ["Pd", "1c", 0.5, 0.5, 0], ["Pd", "2e", 0, 0.5, 0.5], ["Pd", "2h", 0.5, 0.5, 0.332], ["Pd", "4i", 0, 0.5, 0.1613], ["Zn", "1a", 0, 0, 0]], "relaxed_in": "r²SCAN", "before_relaxation": {"source": "a calculated one from the Alexandria database", "space_group": "P4/mmm", "cell": {"a": 3.98, "c": 11.918}, "sites": [["Sc", "2g", 0, 0, 0.3279], ["Pd", "1c", 0.5, 0.5, 0], ["Pd", "2e", 0, 0.5, 0.5], ["Pd", "2h", 0.5, 0.5, 0.332], ["Pd", "4i", 0, 0.5, 0.1618], ["Zn", "1a", 0, 0, 0]]}}, "values": {"formation_energy_eV_per_atom": -0.685, "energy_above_hull_meV_per_atom": 21, "cohesive_energy_eV_per_atom": 4.55, "band_gap_eV": 0.0, "states_at_fermi_level_per_eV_per_atom": 0.77, "unenhanced_sommerfeld_coefficient_mJ_per_K2_per_mol_of_atoms": 1.81, "density_g_per_cm3": 10.06, "volume_Å3_per_atom": 15.31, "magnetic_order": "none", "dimensions_of_bonding": 3, "is_polar": false, "nearest_neighbours_Å": {"Pd–Pd": 2.74, "Pd–Zn": 2.74, "Sc–Pd": 2.78}, "neighbours": {"Sc": "12 Pd (4 at 2.78, 4 at 2.79 and 4 at 2.83 Å) [cuboctahedron]", "Pd1": "8 Pd at 2.74 Å and 4 Zn at 2.79 Å [cuboctahedron]", "Pd2": "8 Pd (4 at 2.79 and 4 at 2.80 Å) and 4 Sc at 2.83 Å [cuboctahedron]", "Pd3": "4 Sc at 2.79 Å and 8 Pd (4 at 2.80 and 4 at 2.82 Å) [cuboctahedron]", "Pd4": "8 Pd (2 at 2.74, 4 at 2.79 and 2 at 2.82 Å), 2 Zn at 2.74 Å and 2 Sc at 2.78 Å [cuboctahedron]", "Zn": "12 Pd (8 at 2.74 and 4 at 2.79 Å) [cuboctahedron]"}, "shortest_distances_of_other_pairs_Å": {"Sc–Zn": 3.87, "Sc–Sc": 3.95, "Zn–Zn": 3.95}, "lowest_mixture_of_other_formulas": [{"formula": "ScPd3", "space_group": "Pm-3m", "share_of_atoms": 0.5, "formation_energy_eV_per_atom": -0.867, "structure_is_from": "the Materials Project"}, {"formula": "ScPd5", "space_group": "Cmmm", "share_of_atoms": 0.25, "formation_energy_eV_per_atom": -0.607, "structure_is_from": "OQMD"}, {"formula": "Pd2Zn", "space_group": "Pnma", "share_of_atoms": 0.25, "formation_energy_eV_per_atom": -0.48, "structure_is_from": "the Materials Project"}], "energy_above_that_mixture_meV_per_atom": 21}, "notes_on_the_results": {"notes": ["No lower state came from starting with parallel or opposed spins."]}, "run_times": {"relaxation_and_ground_state": ["The learned potential PET-MAD, first guess at the structure, which DFT may not use (12 atoms): 10 s on 4 vCPUs (Intel Xeon).", "r²SCAN single point, 10 runs (12 atoms): from 7 s (243 k-points, light settings) to 21 s (243 k-points, spin-polarised, light settings) on 4 vCPUs (AMD EPYC), summing to 2.3 min.", "r²SCAN single point, 2 runs (spin-polarised, light settings): 12 s (12 atoms, 243 k-points) and 15 s (24 atoms, 98 k-points) on 16 vCPUs (AMD EPYC).", "r²SCAN relaxation (12 atoms, 196 k-points, 4 steps): 7 s on 16 vCPUs (AMD EPYC).", "r²SCAN single point with band energies (12 atoms, 256 k-points, bands at 126 k-points): 12 s on 16 vCPUs (AMD EPYC).", "Together these used 22 vCPU-minutes."]}}